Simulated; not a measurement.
{"fragment": "Mo", "formula": "Mo", "covered_by": "B*, 26 in the cell, or 23.2 a nm²", "face": "Mo(110)", "about": "Part of a network of reactions for the thermal atomic layer deposition of Mo on itself. The slab was cut from the crystal at rev-vdW-DF2's lattice (a = 3.149 Å), and is 6.7 Å thick, with its lowest 50% of atoms held. In rev-vdW-DF2's tests of this slab with Cl, CO and an adatom, a finer k-mesh than the energies' moved an energy of adsorption by up to 0.03 eV (1.5%), a wider cell (where the site was the same) by 0.02 eV (0.8%), and more held layers by 0.02 eV (0.9%), where the percentages are of those energies' mean size. ", "method": "Plane-wave PAW DFT in our DFT code. rev-vdW-DF2 made the structures and vibrations, from starts that learned potentials proposed, and r²SCAN+rVV10, optB88-vdW and RPBE are single points on those structures. optB88-vdW is close kin to rev-vdW-DF2, so their agreement shows little. RPBE has no dispersion, so it binds large fragments too weakly, to the slab and to each other. A star marks what is adsorbed. Energies are electronic, with no zero-point energy unless they say so. PET-MAD ran with D3 dispersion. The slab is Mo64, with its lowest 32 atoms held, in a cell of 1.12 nm² by 22.5 Å, with a dipole correction. Its k-mesh is 2×2 shifted for structures and 3×3 for energies, which are extrapolated from a Gaussian smearing of 0.2 eV. Each energy had a search for lower electronic states. rev-vdW-DF2's also tested for a magnet, and the other methods have spin only where it found one. In a bond or a structure the slab's atoms are marked (s) and the layer's (l), and z is from the slab's highest atom under the layer alone. Atoms count as bonded within 1.22 times the sum of their covalent radii plus 0.1 Å, and hollows of different stacking aren't told apart. Wavenumbers are with the slab held still, so by the reduced mass the stretch of a bond to one of its atoms is too low, by up to about half where that atom is much the lighter. The layer is held still too, so the stretch of a heavy atom's bond to one of its light atoms can be several times too low. The layer serves as the surface. Its atoms stay near their places in the lowest arrangement found in which all touch the slab, and none of the slab's moves by over about 1.8 Å. Each energy is taken against that layer alone. Whatever the equation names is added to the whole layer. Whether such a layer would form, or last at a process's temperature, isn't tested here.", "the_layer_alone_in_rev-vdW-DF2": {"copies_by_their_bonds": {"B to 3 Mo": 22, "B to 4 Mo": 4}, "contacts_of_bonding_length_between_copies": {"B–B": 40}}, "known_errors": ["Against 9 binding energies of H, O and small molecules on Ru, Rh and Ir, derived from measurements, the mean absolute error was 0.33 eV (29% of the mean size) in rev-vdW-DF2, 0.49 (43%) in r²SCAN+rVV10, 0.33 (29%) in optB88-vdW and 0.29 (25%) in RPBE. In rev-vdW-DF2, all of them were too strong. RPBE's error is mostly that of NH₃ and two alkanes, which it binds too weakly or not at all. In rev-vdW-DF2, 7 differences between them of over 0.2 eV (0.61 on average) were 25% off, and 100% had the right sign. So rev-vdW-DF2 missed our pass mark (0.2 eV and 25%, with differences under 50% off and 85% right in sign). Trends between faces are barely tested. No measured case had a halogen, a precursor or a large ligand, or was on Mo or a compound.", "That check is of clean faces. Among spectators only two values were checked, water's binding among O on Ru and CO's barrier to burning among O on Rh (with 0.44 of a layer, against the measured 0.5), and the mean absolute error was 0.18 eV (20% of the mean size) in rev-vdW-DF2, 0.33 (37%) in r²SCAN+rVV10, 0.18 (21%) in optB88-vdW and 0.27 (30%) in RPBE. These are too few for a pass.", "A lower arrangement may exist. A fragment that is no step's reactant has seldom had such a start.", "Of 161 random states and tops on covered faces, a search twice as long from another seed found one lower by over 0.1 eV for 29 (18%), by 1.12 eV at most, and only a higher one for 25. It found one for 1 of the 2 that had none.", "In 14 random cases with no spin in the narrower cells, VASP's r²SCAN+rVV10 gave the saddles' heights over their two ends within 0.008 eV of this program's on average (1.0% of their mean size), and 0.04 eV at worst."], "search": "The learned potential PET-MAD relaxed 32 starts. Another learned potential relaxed the lowest again, with more starts. DFT relaxed 2 of the proposed structures.", "reaction": "Mo(solid) → Mo*", "its_energy_eV": {"covered": {"rev-vdW-DF2": -0.56, "r²SCAN+rVV10": -0.66, "optB88-vdW": -0.48, "RPBE": -0.83, "range": "0.35 eV, 55% of their mean size (0.18 eV without RPBE)", "signs": "agree"}, "clean": {"rev-vdW-DF2": 1.12, "r²SCAN+rVV10": 1.18, "optB88-vdW": 1.03, "RPBE": 0.99}}, "rise_from_the_clean_face_eV": {"rev-vdW-DF2": -1.68, "r²SCAN+rVV10": -1.84, "optB88-vdW": -1.51, "RPBE": -1.83, "range": "0.33 eV, 19% of their mean size (0.33 eV without RPBE)", "signs": "agree"}, "in_rev-vdW-DF2": {"bonded": "Mo to 6 B and 1 Mo", "bonded_on_the_clean_face": "Mo to 4 Mo", "bonds_to_the_slab_Å": {"Mo1–B(l)": [2.14, 2.14, 2.18, 2.18, 2.19, 2.19], "Mo1–Mo(s)": [2.98]}, "bader_charge_e": 0.77, "work_function_eV": {"the_layer_alone": 5.95, "with_it": 4.91}, "wavenumbers_cm-1": "203 204 276", "structure_Å": "Mo1 0.00 0.00 2.77; Mo(s) 0.00 0.00 -0.21; B(l) 1.66 0.79 1.59; B(l) 0.19 1.83 1.59; B(l) -0.19 -1.83 1.59; B(l) -1.66 -0.79 1.59; B(l) 1.32 -0.93 1.37; B(l) -1.32 0.93 1.37"}, "run_times": ["a search for a fragment's layers with the learned potential PET-MAD (90 atoms): 1,291 s on 16 vCPUs (AMD EPYC).", "anneals by molecular dynamics, and relaxations with a learned potential, and not DFT (90 atoms): 108 s on one shared H100.", "relaxations with a learned potential, and not DFT, 2 runs (90 to 91 atoms): 1 to 4 s each on one shared H100.", "rev-vdW-DF2 relaxation of a slab in our DFT code, 6 runs (90 to 91 atoms): 45 to 151 s each on 16 vCPUs (AMD EPYC).", "rev-vdW-DF2 single point on a slab in our DFT code, with a search for lower electronic states, 3 runs (90 to 91 atoms): 88 to 570 s each on 16 vCPUs (AMD EPYC, Intel Xeon).", "a search for a fragment's poses with the learned potential PET-MAD (91 atoms): 86 s on 16 vCPUs (Intel Xeon).", "r²SCAN+rVV10 single point on a slab in our DFT code, with a search for lower electronic states, 2 runs (90 to 91 atoms): 150 to 294 s each on 16 vCPUs (AMD EPYC, Intel Xeon).", "optB88-vdW single point on a slab in our DFT code, with a search for lower electronic states, 2 runs (90 to 91 atoms): 36 to 44 s each on 16 vCPUs (AMD EPYC).", "RPBE single point on a slab in our DFT code, with a search for lower electronic states, 2 runs (90 to 91 atoms): 41 to 139 s each on 16 vCPUs (AMD EPYC, Intel Xeon).", "rev-vdW-DF2 force constants of an adsorbate by finite differences in our DFT code (91 atoms): 202 s on 16 vCPUs (Intel Xeon)."]}